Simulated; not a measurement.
{"material": "amorphous Sc₀.₈Nd₀.₂O₁.₂₉N₀.₁₄ on 4H-SiC", "family": "amorphous insulators on GaN and silicon carbide", "design": {"channel": "4H-SiC", "host": "Sc", "guest": "Nd", "share": 0.2, "nitrogen": 0.1}, "what": "one periodic stack of amorphous Sc₀.₈Nd₀.₂O₁.₂₉N₀.₁₄ and 4H-SiC(0001), with two interfaces", "formula": "Nd8Sc33C120H24N7O63Si120", "method": "Quenched from the melt with the learned potential PET-MAD, and partly relaxed in r²SCAN (our DFT code) with the channel's inner planes held. The barriers use this stack's line-up, HSE06 edges for the channel, and dielectric-dependent PBE0 edges for the vibrating glass. The channel is two mirrored halves, whose backs are capped with hydrogen and face each other across a gap.", "check_against_measurements": {"summary": "Barriers for holes were compared with 18 photoemission values from three groups, mostly of simple oxides on GaN. A change of insulator within one group's values was 0.63 eV off, against 1.03 eV for predicting no change, but among the metal oxides alone it was hardly better than predicting no change. Barriers for electrons failed the same check (1.6 eV off, no better than no change), and oxynitrides, the interface's own dipole and the other properties are unchecked.", "properties": {"barrier for holes": {"bar": "missed, with an error in a change of 0.63 eV, where 0.5 was allowed and predicting no change gives 1.03", "least_change_taken_as_resolved": "0.65 eV"}}, "failed": {"barrier for electrons": "an error in a change of 1.63 eV, against a bar of 0.50 and 1.60 for predicting no change"}}, "known_limit": "Against 12 measured cases on GaN and SiC, ten of this method's conduction edges were within about 0.8 eV, as often high as low. MgO's was about 3 eV too low, and that of an oxide of Al and Ti 1.5 eV too high. So a change in the barrier for electrons between insulators was no better than predicting none. Where our DFT code holds a lanthanide's 4f shell in the core, it uses pslibrary's PAW files with an added f projector. That projector was set by agreement with VASP, so a repeat in VASP isn't wholly independent.", "caveats": ["The learned potential treated Nd as La. DFT has Nd with its 4f shell in the core, so the edges leave out any 4f levels.", "By our own rule, a cell is partly crystallised if its cations' strongest Bragg peak is over half a perfect crystal's. Glassy ones have 0.15 to 0.4 of it, and some lie between.", "The hybrid's gaps of these glasses can miss those of real films by about 2 eV either way. Silica's is 9.9 eV against a measured 8.9 (Afanas'ev and Stesmans, 2000), and MgO's barriers on GaN are 2.3 eV for holes and 0.1 for electrons, against a measured 1.2 and 2.8 (Supardan and colleagues, 2019)."], "quench_ps": 13.8, "partly_crystallised": false, "strongest_bragg_peak_of_the_cations": 0.251, "barriers_ev": {"electrons": 0.162, "holes": 1.486}, "r2scan_gap_at_one_k_point_ev": 2.35, "largest_force_left_ev_angstrom": 0.201, "structure_from_learned_potential": {"lattice_angstrom": [[9.228, 5.328, 0.0], [-9.228, 5.328, 0.0], [0.0, 0.0, 46.073]], "sites_fractional": [["Si", 0.0034, 0.5026, 0.5963], ["Si", 0.1657, 0.8345, 0.5933], ["Si", 1.0, 0.0, 0.595], ["Si", 0.1675, 0.3364, 0.5946], ["Si", 0.3349, 0.6739, 0.5938], ["Si", 0.3347, 0.1658, 0.5956], ["Si", 0.4997, 0.502, 0.5948], ["Si", 0.6649, 0.8332, 0.5932], ["Si", 0.5005, 0.0007, 0.595], ["Si", 0.6712, 0.3346, 0.5962], ["Si", 0.8338, 0.6664, 0.5943], ["Si", 0.8359, 0.1679, 0.5961], ["C", 0.1666, 0.6683, 0.5806], ["C", 0.3347, 0.0013, 0.5809], ["C", 0.1678, 0.1675, 0.5822], ["C", 0.3343, 0.5032, 0.5812], ["C", 0.5018, 0.8371, 0.5801], ["C", 0.5021, 0.3346, 0.5826], ["C", 0.6664, 0.6663, 0.5811], ["C", 0.834, 0.0009, 0.5814], ["C", 0.6683, 0.1674, 0.5821], ["C", 0.8347, 0.5004, 0.5815], ["C", 0.9988, 0.8343, 0.5806], ["C", 0.0007, 0.3343, 0.5815], ["Si", 0.1663, 0.6665, 0.54], ["Si", 0.3338, 0.0004, 0.5401], ["Si", 0.1667, 0.1666, 0.5405], ["Si", 0.3333, 0.5005, 0.5401], ["Si", 0.5002, 0.8343, 0.5397], ["Si", 0.5006, 0.3335, 0.5407], ["Si", 0.6664, 0.6662, 0.54], ["Si", 0.8337, 0.0006, 0.5403], ["Si", 0.6672, 0.167, 0.5407], ["Si", 0.8335, 0.4997, 0.5405], ["Si", 0.9996, 0.8335, 0.5399], ["Si", 0.9998, 0.3335, 0.5405], ["C", 0.1667, 0.5, 0.5266], ["C", 0.3333, 0.8333, 0.5266], ["C", 0.1667, 1.0, 0.5266], ["C", 0.3333, 0.3333, 0.5266], ["C", 0.5, 0.6667, 0.5266], ["C", 0.5, 0.1667, 0.5266], ["C", 0.6667, 0.5, 0.5266], ["C", 0.8333, 0.8333, 0.5266], ["C", 0.6667, 1.0, 0.5266], ["C", 0.8333, 0.3333, 0.5266], ["C", 0.0, 0.6667, 0.5266], ["C", 0.0, 0.1667, 0.5266], ["Si", 0.1667, 0.5, 0.4855], ["Si", 0.3333, 0.8333, 0.4855], ["Si", 0.1667, 1.0, 0.4855], ["Si", 0.3333, 0.3333, 0.4855], ["Si", 0.5, 0.6667, 0.4855], ["Si", 0.5, 0.1667, 0.4855], ["Si", 0.6667, 0.5, 0.4855], ["Si", 0.8333, 0.8333, 0.4855], ["Si", 0.6667, 1.0, 0.4855], ["Si", 0.8333, 0.3333, 0.4855], ["Si", 0.0, 0.6667, 0.4855], ["Si", 0.0, 0.1667, 0.4855], ["C", 0.1667, 0.6667, 0.4718], ["C", 0.3333, 0.0, 0.4718], ["C", 0.1667, 0.1667, 0.4718], ["C", 0.3333, 0.5, 0.4718], ["C", 0.5, 0.8333, 0.4718], ["C", 0.5, 0.3333, 0.4718], ["C", 0.6667, 0.6667, 0.4718], ["C", 0.8333, 0.0, 0.4718], ["C", 0.6667, 0.1667, 0.4718], ["C", 0.8333, 0.5, 0.4718], ["C", 0.0, 0.8333, 0.4718], ["C", 0.0, 0.3333, 0.4718], ["Si", 0.1667, 0.6667, 0.4308], ["Si", 0.3333, 0.0, 0.4308], ["Si", 0.1667, 0.1667, 0.4308], ["Si", 0.3333, 0.5, 0.4308], ["Si", 0.5, 0.8333, 0.4308], ["Si", 0.5, 0.3333, 0.4308], ["Si", 0.6667, 0.6667, 0.4308], ["Si", 0.8333, 0.0, 0.4308], ["Si", 0.6667, 0.1667, 0.4308], ["Si", 0.8333, 0.5, 0.4308], ["Si", 0.0, 0.8333, 0.4308], ["Si", 0.0, 0.3333, 0.4308], ["C", 1.0, 0.5, 0.4173], ["C", 0.1667, 0.8333, 0.4173], ["C", 0.0, 0.0, 0.4173], ["C", 0.1667, 0.3333, 0.4173], ["C", 0.3333, 0.6667, 0.4173], ["C", 0.3333, 0.1667, 0.4173], ["C", 0.5, 0.5, 0.4173], ["C", 0.6667, 0.8333, 0.4173], ["C", 0.5, 1.0, 0.4173], ["C", 0.6667, 0.3333, 0.4173], ["C", 0.8333, 0.6667, 0.4173], ["C", 0.8333, 0.1667, 0.4173], ["Si", 1.0, 0.5, 0.3762], ["Si", 0.1667, 0.8333, 0.3762], ["Si", 0.0, 0.0, 0.3762], ["Si", 0.1667, 0.3333, 0.3762], ["Si", 0.3333, 0.6667, 0.3762], ["Si", 0.3333, 0.1667, 0.3762], ["Si", 0.5, 0.5, 0.3762], ["Si", 0.6667, 0.8333, 0.3762], ["Si", 0.5, 1.0, 0.3762], ["Si", 0.6667, 0.3333, 0.3762], ["Si", 0.8333, 0.6667, 0.3762], ["Si", 0.8333, 0.1667, 0.3762], ["C", 0.1667, 0.6667, 0.3625], ["C", 0.3333, 0.0, 0.3625], ["C", 0.1667, 0.1667, 0.3625], ["C", 0.3333, 0.5, 0.3625], ["C", 0.5, 0.8333, 0.3625], ["C", 0.5, 0.3333, 0.3625], ["C", 0.6667, 0.6667, 0.3625], ["C", 0.8333, 0.0, 0.3625], ["C", 0.6667, 0.1667, 0.3625], ["C", 0.8333, 0.5, 0.3625], ["C", 0.0, 0.8333, 0.3625], ["C", 0.0, 0.3333, 0.3625], ["H", 0.1667, 0.6667, 0.3393], ["H", 0.3333, 0.0, 0.3393], ["H", 0.1667, 0.1667, 0.3393], ["H", 0.3333, 0.5, 0.3393], ["H", 0.5, 0.8333, 0.3393], ["H", 0.5, 0.3333, 0.3393], ["H", 0.6667, 0.6667, 0.3393], ["H", 0.8333, 0.0, 0.3393], ["H", 0.6667, 0.1667, 0.3393], ["H", 0.8333, 0.5, 0.3393], ["H", 0.0, 0.8333, 0.3393], ["H", 0.0, 0.3333, 0.3393], ["Si", 0.9991, 0.5021, 0.9998], ["Si", 0.167, 0.8342, 0.0029], ["Si", 0.9964, 0.9998, 0.0008], ["Si", 0.1641, 0.335, 0.9989], ["Si", 0.3302, 0.6686, 0.9998], ["Si", 0.332, 0.1676, 0.0002], ["Si", 0.4992, 0.5024, 0.9989], ["Si", 0.666, 0.8355, 0.0004], ["Si", 0.5, 0.0048, 0.9985], ["Si", 0.6645, 0.3371, 0.9999], ["Si", 0.8327, 0.6682, 0.9989], ["Si", 0.8336, 0.1706, 1.0], ["C", 0.1648, 0.666, 0.0145], ["C", 0.3352, 0.0033, 0.0139], ["C", 0.1646, 0.1675, 0.0132], ["C", 0.3323, 0.5019, 0.0127], ["C", 0.4985, 0.8364, 0.0129], ["C", 0.4975, 0.3353, 0.0136], ["C", 0.6659, 0.6681, 0.0131], ["C", 0.832, 0.0027, 0.0138], ["C", 0.666, 0.1696, 0.0127], ["C", 0.8327, 0.502, 0.0133], ["C", 0.9981, 0.8342, 0.0139], ["C", 0.9992, 0.3357, 0.0134], ["Si", 0.1663, 0.6659, 0.0551], ["Si", 0.3344, 0.001, 0.0548], ["Si", 0.1664, 0.167, 0.0545], ["Si", 0.3333, 0.5003, 0.0541], ["Si", 0.4996, 0.834, 0.0543], ["Si", 0.4995, 0.3338, 0.0545], ["Si", 0.6663, 0.6665, 0.0543], ["Si", 0.8332, 0.0006, 0.0548], ["Si", 0.6664, 0.167, 0.0543], ["Si", 0.8332, 0.5004, 0.0544], ["Si", 0.9991, 0.8332, 0.0549], ["Si", 1.0, 0.3338, 0.0545], ["C", 0.1667, 0.5, 0.0682], ["C", 0.3333, 0.8333, 0.0682], ["C", 0.1667, 1.0, 0.0682], ["C", 0.3333, 0.3333, 0.0682], ["C", 0.5, 0.6667, 0.0682], ["C", 0.5, 0.1667, 0.0682], ["C", 0.6667, 0.5, 0.0682], ["C", 0.8333, 0.8333, 0.0682], ["C", 0.6667, 1.0, 0.0682], ["C", 0.8333, 0.3333, 0.0682], ["C", 0.0, 0.6667, 0.0682], ["C", 0.0, 0.1667, 0.0682], ["Si", 0.1667, 0.5, 0.1093], ["Si", 0.3333, 0.8333, 0.1093], ["Si", 0.1667, 1.0, 0.1093], ["Si", 0.3333, 0.3333, 0.1093], ["Si", 0.5, 0.6667, 0.1093], ["Si", 0.5, 0.1667, 0.1093], ["Si", 0.6667, 0.5, 0.1093], ["Si", 0.8333, 0.8333, 0.1093], ["Si", 0.6667, 1.0, 0.1093], ["Si", 0.8333, 0.3333, 0.1093], ["Si", 0.0, 0.6667, 0.1093], ["Si", 0.0, 0.1667, 0.1093], ["C", 0.1667, 0.6667, 0.123], ["C", 0.3333, 0.0, 0.123], ["C", 0.1667, 0.1667, 0.123], ["C", 0.3333, 0.5, 0.123], ["C", 0.5, 0.8333, 0.123], ["C", 0.5, 0.3333, 0.123], ["C", 0.6667, 0.6667, 0.123], ["C", 0.8333, 0.0, 0.123], ["C", 0.6667, 0.1667, 0.123], ["C", 0.8333, 0.5, 0.123], ["C", 0.0, 0.8333, 0.123], ["C", 0.0, 0.3333, 0.123], ["Si", 0.1667, 0.6667, 0.164], ["Si", 0.3333, 0.0, 0.164], ["Si", 0.1667, 0.1667, 0.164], ["Si", 0.3333, 0.5, 0.164], ["Si", 0.5, 0.8333, 0.164], ["Si", 0.5, 0.3333, 0.164], ["Si", 0.6667, 0.6667, 0.164], ["Si", 0.8333, 0.0, 0.164], ["Si", 0.6667, 0.1667, 0.164], ["Si", 0.8333, 0.5, 0.164], ["Si", 0.0, 0.8333, 0.164], ["Si", 0.0, 0.3333, 0.164], ["C", 1.0, 0.5, 0.1775], ["C", 0.1667, 0.8333, 0.1775], ["C", 0.0, 0.0, 0.1775], ["C", 0.1667, 0.3333, 0.1775], ["C", 0.3333, 0.6667, 0.1775], ["C", 0.3333, 0.1667, 0.1775], ["C", 0.5, 0.5, 0.1775], ["C", 0.6667, 0.8333, 0.1775], ["C", 0.5, 1.0, 0.1775], ["C", 0.6667, 0.3333, 0.1775], ["C", 0.8333, 0.6667, 0.1775], ["C", 0.8333, 0.1667, 0.1775], ["Si", 1.0, 0.5, 0.2186], ["Si", 0.1667, 0.8333, 0.2186], ["Si", 0.0, 0.0, 0.2186], ["Si", 0.1667, 0.3333, 0.2186], ["Si", 0.3333, 0.6667, 0.2186], ["Si", 0.3333, 0.1667, 0.2186], ["Si", 0.5, 0.5, 0.2186], ["Si", 0.6667, 0.8333, 0.2186], ["Si", 0.5, 1.0, 0.2186], ["Si", 0.6667, 0.3333, 0.2186], ["Si", 0.8333, 0.6667, 0.2186], ["Si", 0.8333, 0.1667, 0.2186], ["C", 0.1667, 0.6667, 0.2323], ["C", 0.3333, 0.0, 0.2323], ["C", 0.1667, 0.1667, 0.2323], ["C", 0.3333, 0.5, 0.2323], ["C", 0.5, 0.8333, 0.2323], ["C", 0.5, 0.3333, 0.2323], ["C", 0.6667, 0.6667, 0.2323], ["C", 0.8333, 0.0, 0.2323], ["C", 0.6667, 0.1667, 0.2323], ["C", 0.8333, 0.5, 0.2323], ["C", 0.0, 0.8333, 0.2323], ["C", 0.0, 0.3333, 0.2323], ["H", 0.1667, 0.6667, 0.2555], ["H", 0.3333, 0.0, 0.2555], ["H", 0.1667, 0.1667, 0.2555], ["H", 0.3333, 0.5, 0.2555], ["H", 0.5, 0.8333, 0.2555], ["H", 0.5, 0.3333, 0.2555], ["H", 0.6667, 0.6667, 0.2555], ["H", 0.8333, 0.0, 0.2555], ["H", 0.6667, 0.1667, 0.2555], ["H", 0.8333, 0.5, 0.2555], ["H", 0.0, 0.8333, 0.2555], ["H", 0.0, 0.3333, 0.2555], ["O", 0.3247, 0.1595, 0.9641], ["O", 0.4911, 0.3443, 0.9165], ["O", 0.8914, 0.5191, 0.7528], ["Nd", 0.7102, 0.0527, 0.8001], ["Sc", 0.3075, 0.7574, 0.7056], ["Sc", 0.0972, 0.9133, 0.7045], ["O", 0.8754, 0.4896, 0.6909], ["O", 0.9751, 0.3043, 0.689], ["Sc", 0.4873, 0.1841, 0.8452], ["Nd", 0.3926, 0.4212, 0.8066], ["Sc", 0.3191, 0.977, 0.6573], ["O", 0.3405, 0.7673, 0.9101], ["O", 0.326, 0.6806, 0.9642], ["O", 0.7326, 0.7339, 0.7326], ["O", 0.4919, 0.5021, 0.6312], ["O", 0.0095, 0.8021, 0.74], ["O", 0.9863, 0.9899, 0.9645], ["O", 0.3476, 0.6895, 0.6288], ["O", 0.8355, 0.9447, 0.7743], ["Sc", 0.5311, 0.6342, 0.7153], ["Sc", 0.2615, 0.5937, 0.8838], ["O", 0.1697, 0.5811, 0.732], ["N", 0.0039, 0.5076, 0.6331], ["Nd", 0.3384, 0.271, 0.7309], ["Nd", 0.1159, 0.1509, 0.8715], ["Sc", 0.3339, 0.5273, 0.6517], ["O", 0.4937, 0.9928, 0.6309], ["O", 0.6693, 0.8473, 0.9649], ["O", 0.2313, 0.6674, 0.7949], ["O", 0.8396, 0.1742, 0.964], ["N", 0.1317, 0.8839, 0.7922], ["Sc", 0.6802, 0.5126, 0.9374], ["Sc", 0.0947, 0.7959, 0.8324], ["Sc", 0.9401, 0.3468, 0.931], ["Sc", 0.961, 0.4167, 0.7224], ["O", 0.1767, 0.3456, 0.6304], ["N", 0.5571, 0.8367, 0.7361], ["O", 0.6368, 0.5755, 0.7995], ["Sc", 0.5708, 0.896, 0.6605], ["Sc", 0.3149, 0.3312, 0.9381], ["Nd", 0.7266, 0.1208, 0.8774], ["O", 0.1874, 0.1361, 0.9142], ["O", 0.9376, 0.175, 0.9071], ["O", 0.1599, 0.8393, 0.6286], ["O", 0.2281, 0.1782, 0.7757], ["O", 0.0698, 0.5214, 0.9051], ["N", 0.4658, 1.0, 0.8202], ["Sc", 0.8255, 0.8358, 0.6527], ["Sc", 0.7908, 0.9727, 0.7268], ["O", 0.2768, 0.1048, 0.6879], ["O", 0.3689, 0.304, 0.854], ["Sc", 0.8195, 0.6113, 0.7192], ["O", 0.5954, 0.478, 0.7077], ["O", 0.1229, 0.83, 0.9145], ["O", 0.4295, 0.5403, 0.7544], ["O", 0.8264, 0.662, 0.9636], ["Sc", 0.1104, 0.7196, 0.7636], ["Sc", 0.2794, 0.904, 0.8855], ["O", 0.0062, 0.507, 0.964], ["Sc", 0.8168, 0.4797, 0.8762], ["O", 0.3934, 0.593, 0.8502], ["O", 0.9096, 0.7701, 0.6841], ["N", 0.1802, 0.8017, 0.6833], ["Sc", 0.1536, 0.6816, 0.9382], ["Sc", 0.5542, 0.2004, 0.9294], ["Sc", 0.5025, 0.8419, 0.9407], ["O", 0.0373, 0.0618, 0.7237], ["O", 0.5342, 0.7858, 0.7967], ["O", 0.4734, 0.0827, 0.8902], ["Sc", 0.0084, 0.6737, 0.6565], ["Sc", 0.6649, 0.7367, 0.7736], ["O", 0.7001, 0.5673, 0.8928], ["O", 0.3387, 0.1579, 0.6312], ["O", 0.7628, 0.9433, 0.6818], ["O", 0.7586, 0.1434, 0.7393], ["Sc", 0.5389, 0.0334, 0.7307], ["O", 0.1706, 0.8348, 0.9677], ["O", 0.8418, 0.1711, 0.6318], ["O", 0.4877, 0.2709, 0.8048], ["O", 0.848, 0.0901, 0.8379], ["O", 0.3191, 0.8596, 0.7463], ["O", 0.8372, 0.6749, 0.63], ["O", 0.3139, 0.4527, 0.9031], ["O", 0.5041, 0.0121, 0.962], ["Sc", 0.3551, 0.0608, 0.7864], ["O", 0.1627, 0.3337, 0.9637], ["O", 0.4605, 0.1547, 0.7479], ["O", 0.4407, 0.6957, 0.6819], ["O", 0.6791, 0.3334, 0.6323], ["Nd", 0.5106, 0.3425, 0.6641], ["O", 0.6606, 0.828, 0.6289], ["Sc", 0.3777, 0.7049, 0.7625], ["Sc", 0.3813, 0.7692, 0.8258], ["Nd", 0.0782, 0.1845, 0.6696], ["O", 0.229, 0.741, 0.8564], ["O", 0.4999, 0.4967, 0.963], ["Sc", 0.0405, 0.9817, 0.7675], ["Sc", 0.8374, 0.019, 0.9391], ["O", 0.992, 0.996, 0.6312], ["O", 0.6649, 0.9381, 0.9128], ["O", 0.9105, 0.6121, 0.8382], ["O", 0.6558, 0.3416, 0.9645], ["O", 0.1675, 0.9719, 0.8584], ["O", 0.3166, 0.3897, 0.6851], ["Nd", 0.7557, 0.4511, 0.8033], ["Sc", 0.147, 0.981, 0.943], ["N", 0.705, 0.3134, 0.847], ["Sc", 0.863, 0.3417, 0.6559], ["Sc", 0.483, 0.4708, 0.8809], ["N", 0.7592, 0.3228, 0.9112], ["O", 0.4783, 0.9796, 0.6885]]}, "structure_after_r2scan": {"lattice_angstrom": [[9.228, 5.328, 0.0], [-9.228, 5.328, 0.0], [0.0, 0.0, 46.073]], "sites_fractional": [["Si", 0.0035, 0.5011, 0.5961], ["Si", 0.1671, 0.834, 0.5933], ["Si", 0.0013, 0.0003, 0.5955], ["Si", 0.1676, 0.3337, 0.5952], ["Si", 0.3337, 0.6712, 0.5936], ["Si", 0.3355, 0.1639, 0.5953], ["Si", 0.5002, 0.5005, 0.5947], ["Si", 0.6661, 0.8321, 0.5936], ["Si", 0.5017, 0.9988, 0.595], ["Si", 0.6708, 0.3336, 0.5965], ["Si", 0.8354, 0.6659, 0.5944], ["Si", 0.8354, 0.1664, 0.5965], ["C", 0.1665, 0.6674, 0.5805], ["C", 0.3359, 0.9998, 0.5809], ["C", 0.1686, 0.1665, 0.5823], ["C", 0.3339, 0.5009, 0.5814], ["C", 0.5023, 0.8348, 0.5804], ["C", 0.5025, 0.3336, 0.5825], ["C", 0.6674, 0.6655, 0.5814], ["C", 0.8347, 0.0003, 0.5818], ["C", 0.6686, 0.1668, 0.5824], ["C", 0.8346, 0.4993, 0.5817], ["C", 0.0001, 0.8345, 0.5809], ["C", 0.0012, 0.3325, 0.5819], ["Si", 0.1661, 0.6663, 0.54], ["Si", 0.3341, 0.9999, 0.5401], ["Si", 0.1667, 0.1663, 0.5406], ["Si", 0.3331, 0.4999, 0.5402], ["Si", 0.5004, 0.8339, 0.5398], ["Si", 0.5008, 0.3334, 0.5407], ["Si", 0.6666, 0.6661, 0.5401], ["Si", 0.8338, 0.0005, 0.5405], ["Si", 0.6672, 0.1669, 0.5408], ["Si", 0.8335, 0.4995, 0.5406], ["Si", 0.9997, 0.8336, 0.5401], ["Si", 0.0, 0.3332, 0.5407], ["C", 0.1667, 0.5, 0.5266], ["C", 0.3333, 0.8333, 0.5266], ["C", 0.1667, 1.0, 0.5266], ["C", 0.3333, 0.3333, 0.5266], ["C", 0.5, 0.6667, 0.5266], ["C", 0.5, 0.1667, 0.5266], ["C", 0.6667, 0.5, 0.5266], ["C", 0.8333, 0.8333, 0.5266], ["C", 0.6667, 1.0, 0.5266], ["C", 0.8333, 0.3333, 0.5266], ["C", 0.0, 0.6667, 0.5266], ["C", 0.0, 0.1667, 0.5266], ["Si", 0.1667, 0.5, 0.4855], ["Si", 0.3333, 0.8333, 0.4855], ["Si", 0.1667, 1.0, 0.4855], ["Si", 0.3333, 0.3333, 0.4855], ["Si", 0.5, 0.6667, 0.4855], ["Si", 0.5, 0.1667, 0.4855], ["Si", 0.6667, 0.5, 0.4855], ["Si", 0.8333, 0.8333, 0.4855], ["Si", 0.6667, 1.0, 0.4855], ["Si", 0.8333, 0.3333, 0.4855], ["Si", 0.0, 0.6667, 0.4855], ["Si", 0.0, 0.1667, 0.4855], ["C", 0.1667, 0.6667, 0.4718], ["C", 0.3333, 0.0, 0.4718], ["C", 0.1667, 0.1667, 0.4718], ["C", 0.3333, 0.5, 0.4718], ["C", 0.5, 0.8333, 0.4718], ["C", 0.5, 0.3333, 0.4718], ["C", 0.6667, 0.6667, 0.4718], ["C", 0.8333, 0.0, 0.4718], ["C", 0.6667, 0.1667, 0.4718], ["C", 0.8333, 0.5, 0.4718], ["C", 0.0, 0.8333, 0.4718], ["C", 0.0, 0.3333, 0.4718], ["Si", 0.1667, 0.6667, 0.4308], ["Si", 0.3333, 0.0, 0.4308], ["Si", 0.1667, 0.1667, 0.4308], ["Si", 0.3333, 0.5, 0.4308], ["Si", 0.5, 0.8333, 0.4308], ["Si", 0.5, 0.3333, 0.4308], ["Si", 0.6667, 0.6667, 0.4308], ["Si", 0.8333, 0.0, 0.4308], ["Si", 0.6667, 0.1667, 0.4308], ["Si", 0.8333, 0.5, 0.4308], ["Si", 0.0, 0.8333, 0.4308], ["Si", 0.0, 0.3333, 0.4308], ["C", 1.0, 0.5, 0.4173], ["C", 0.1667, 0.8333, 0.4173], ["C", 0.0, 0.0, 0.4173], ["C", 0.1667, 0.3333, 0.4173], ["C", 0.3333, 0.6667, 0.4173], ["C", 0.3333, 0.1667, 0.4173], ["C", 0.5, 0.5, 0.4173], ["C", 0.6667, 0.8333, 0.4173], ["C", 0.5, 1.0, 0.4173], ["C", 0.6667, 0.3333, 0.4173], ["C", 0.8333, 0.6667, 0.4173], ["C", 0.8333, 0.1667, 0.4173], ["Si", 1.0, 0.5, 0.3762], ["Si", 0.1667, 0.8333, 0.3762], ["Si", 0.0, 0.0, 0.3762], ["Si", 0.1667, 0.3333, 0.3762], ["Si", 0.3333, 0.6667, 0.3762], ["Si", 0.3333, 0.1667, 0.3762], ["Si", 0.5, 0.5, 0.3762], ["Si", 0.6667, 0.8333, 0.3762], ["Si", 0.5, 1.0, 0.3762], ["Si", 0.6667, 0.3333, 0.3762], ["Si", 0.8333, 0.6667, 0.3762], ["Si", 0.8333, 0.1667, 0.3762], ["C", 0.1667, 0.6667, 0.3625], ["C", 0.3333, 0.0, 0.3625], ["C", 0.1667, 0.1667, 0.3625], ["C", 0.3333, 0.5, 0.3625], ["C", 0.5, 0.8333, 0.3625], ["C", 0.5, 0.3333, 0.3625], ["C", 0.6667, 0.6667, 0.3625], ["C", 0.8333, 0.0, 0.3625], ["C", 0.6667, 0.1667, 0.3625], ["C", 0.8333, 0.5, 0.3625], ["C", 0.0, 0.8333, 0.3625], ["C", 0.0, 0.3333, 0.3625], ["H", 0.1667, 0.6667, 0.3393], ["H", 0.3333, 0.0, 0.3393], ["H", 0.1667, 0.1667, 0.3393], ["H", 0.3333, 0.5, 0.3393], ["H", 0.5, 0.8333, 0.3393], ["H", 0.5, 0.3333, 0.3393], ["H", 0.6667, 0.6667, 0.3393], ["H", 0.8333, 0.0, 0.3393], ["H", 0.6667, 0.1667, 0.3393], ["H", 0.8333, 0.5, 0.3393], ["H", 0.0, 0.8333, 0.3393], ["H", 0.0, 0.3333, 0.3393], ["Si", 0.9982, 0.4992, 0.9997], ["Si", 0.1658, 0.831, 0.0026], ["Si", 0.9963, 0.9972, 0.0007], ["Si", 0.1633, 0.3324, 0.9988], ["Si", 0.3297, 0.6661, 0.9999], ["Si", 0.3304, 0.1642, 0.0002], ["Si", 0.4979, 0.499, 0.9989], ["Si", 0.6653, 0.8325, 0.0005], ["Si", 0.4991, 0.0019, 0.9985], ["Si", 0.6638, 0.3338, 0.9997], ["Si", 0.8315, 0.6653, 0.9989], ["Si", 0.8328, 0.1675, 0.9999], ["C", 0.1641, 0.6637, 0.0145], ["C", 0.334, 0.0002, 0.0138], ["C", 0.1639, 0.1656, 0.0132], ["C", 0.3316, 0.4995, 0.0126], ["C", 0.4982, 0.8342, 0.0129], ["C", 0.497, 0.3324, 0.0134], ["C", 0.6648, 0.6655, 0.013], ["C", 0.8315, 0.0001, 0.0137], ["C", 0.6654, 0.1669, 0.0126], ["C", 0.8318, 0.4992, 0.0131], ["C", 0.9975, 0.8316, 0.0139], ["C", 0.9984, 0.3331, 0.0133], ["Si", 0.166, 0.6655, 0.055], ["Si", 0.3342, 0.0005, 0.0547], ["Si", 0.1662, 0.1666, 0.0544], ["Si", 0.3331, 0.4998, 0.0541], ["Si", 0.4995, 0.8336, 0.0543], ["Si", 0.4993, 0.3332, 0.0544], ["Si", 0.6661, 0.6661, 0.0542], ["Si", 0.8332, 0.0001, 0.0547], ["Si", 0.6663, 0.1666, 0.0542], ["Si", 0.8331, 0.4998, 0.0542], ["Si", 0.9989, 0.8326, 0.0547], ["Si", 0.9998, 0.3333, 0.0544], ["C", 0.1667, 0.5, 0.0682], ["C", 0.3333, 0.8333, 0.0682], ["C", 0.1667, 1.0, 0.0682], ["C", 0.3333, 0.3333, 0.0682], ["C", 0.5, 0.6667, 0.0682], ["C", 0.5, 0.1667, 0.0682], ["C", 0.6667, 0.5, 0.0682], ["C", 0.8333, 0.8333, 0.0682], ["C", 0.6667, 1.0, 0.0682], ["C", 0.8333, 0.3333, 0.0682], ["C", 0.0, 0.6667, 0.0682], ["C", 0.0, 0.1667, 0.0682], ["Si", 0.1667, 0.5, 0.1093], ["Si", 0.3333, 0.8333, 0.1093], ["Si", 0.1667, 1.0, 0.1093], ["Si", 0.3333, 0.3333, 0.1093], ["Si", 0.5, 0.6667, 0.1093], ["Si", 0.5, 0.1667, 0.1093], ["Si", 0.6667, 0.5, 0.1093], ["Si", 0.8333, 0.8333, 0.1093], ["Si", 0.6667, 1.0, 0.1093], ["Si", 0.8333, 0.3333, 0.1093], ["Si", 0.0, 0.6667, 0.1093], ["Si", 0.0, 0.1667, 0.1093], ["C", 0.1667, 0.6667, 0.123], ["C", 0.3333, 0.0, 0.123], ["C", 0.1667, 0.1667, 0.123], ["C", 0.3333, 0.5, 0.123], ["C", 0.5, 0.8333, 0.123], ["C", 0.5, 0.3333, 0.123], ["C", 0.6667, 0.6667, 0.123], ["C", 0.8333, 0.0, 0.123], ["C", 0.6667, 0.1667, 0.123], ["C", 0.8333, 0.5, 0.123], ["C", 0.0, 0.8333, 0.123], ["C", 0.0, 0.3333, 0.123], ["Si", 0.1667, 0.6667, 0.164], ["Si", 0.3333, 0.0, 0.164], ["Si", 0.1667, 0.1667, 0.164], ["Si", 0.3333, 0.5, 0.164], ["Si", 0.5, 0.8333, 0.164], ["Si", 0.5, 0.3333, 0.164], ["Si", 0.6667, 0.6667, 0.164], ["Si", 0.8333, 0.0, 0.164], ["Si", 0.6667, 0.1667, 0.164], ["Si", 0.8333, 0.5, 0.164], ["Si", 0.0, 0.8333, 0.164], ["Si", 0.0, 0.3333, 0.164], ["C", 1.0, 0.5, 0.1775], ["C", 0.1667, 0.8333, 0.1775], ["C", 0.0, 0.0, 0.1775], ["C", 0.1667, 0.3333, 0.1775], ["C", 0.3333, 0.6667, 0.1775], ["C", 0.3333, 0.1667, 0.1775], ["C", 0.5, 0.5, 0.1775], ["C", 0.6667, 0.8333, 0.1775], ["C", 0.5, 1.0, 0.1775], ["C", 0.6667, 0.3333, 0.1775], ["C", 0.8333, 0.6667, 0.1775], ["C", 0.8333, 0.1667, 0.1775], ["Si", 1.0, 0.5, 0.2186], ["Si", 0.1667, 0.8333, 0.2186], ["Si", 0.0, 0.0, 0.2186], ["Si", 0.1667, 0.3333, 0.2186], ["Si", 0.3333, 0.6667, 0.2186], ["Si", 0.3333, 0.1667, 0.2186], ["Si", 0.5, 0.5, 0.2186], ["Si", 0.6667, 0.8333, 0.2186], ["Si", 0.5, 1.0, 0.2186], ["Si", 0.6667, 0.3333, 0.2186], ["Si", 0.8333, 0.6667, 0.2186], ["Si", 0.8333, 0.1667, 0.2186], ["C", 0.1667, 0.6667, 0.2323], ["C", 0.3333, 0.0, 0.2323], ["C", 0.1667, 0.1667, 0.2323], ["C", 0.3333, 0.5, 0.2323], ["C", 0.5, 0.8333, 0.2323], ["C", 0.5, 0.3333, 0.2323], ["C", 0.6667, 0.6667, 0.2323], ["C", 0.8333, 0.0, 0.2323], ["C", 0.6667, 0.1667, 0.2323], ["C", 0.8333, 0.5, 0.2323], ["C", 0.0, 0.8333, 0.2323], ["C", 0.0, 0.3333, 0.2323], ["H", 0.1667, 0.6667, 0.2555], ["H", 0.3333, 0.0, 0.2555], ["H", 0.1667, 0.1667, 0.2555], ["H", 0.3333, 0.5, 0.2555], ["H", 0.5, 0.8333, 0.2555], ["H", 0.5, 0.3333, 0.2555], ["H", 0.6667, 0.6667, 0.2555], ["H", 0.8333, 0.0, 0.2555], ["H", 0.6667, 0.1667, 0.2555], ["H", 0.8333, 0.5, 0.2555], ["H", 0.0, 0.8333, 0.2555], ["H", 0.0, 0.3333, 0.2555], ["O", 0.3199, 0.1536, 0.9643], ["O", 0.4896, 0.3304, 0.9167], ["O", 0.9044, 0.5163, 0.7519], ["Nd", 0.7192, 0.023, 0.8018], ["Sc", 0.3307, 0.7631, 0.705], ["Sc", 0.1108, 0.9151, 0.7048], ["O", 0.8958, 0.5028, 0.6898], ["O", 0.9654, 0.2938, 0.6904], ["Sc", 0.4991, 0.168, 0.8459], ["Nd", 0.3947, 0.3938, 0.8078], ["Sc", 0.3272, 0.9769, 0.6567], ["O", 0.3406, 0.7574, 0.9098], ["O", 0.3257, 0.6776, 0.9643], ["O", 0.7267, 0.7184, 0.7318], ["O", 0.492, 0.4997, 0.6312], ["O", 0.0164, 0.8015, 0.74], ["O", 0.9874, 0.9869, 0.9645], ["O", 0.3387, 0.6817, 0.6286], ["O", 0.8353, 0.9142, 0.7746], ["Sc", 0.5219, 0.6098, 0.7134], ["Sc", 0.2619, 0.5824, 0.8837], ["O", 0.1938, 0.5846, 0.7309], ["N", 0.0038, 0.5039, 0.633], ["Nd", 0.3327, 0.2599, 0.7315], ["Nd", 0.1091, 0.1313, 0.8693], ["Sc", 0.3367, 0.5282, 0.6513], ["O", 0.4983, 0.9898, 0.6311], ["O", 0.6681, 0.8426, 0.9648], ["O", 0.2323, 0.6564, 0.794], ["O", 0.8388, 0.1676, 0.9638], ["N", 0.1401, 0.8794, 0.7923], ["Sc", 0.6739, 0.506, 0.9386], ["Sc", 0.0976, 0.7818, 0.8323], ["Sc", 0.948, 0.3388, 0.9316], ["Sc", 0.9894, 0.4395, 0.7201], ["O", 0.1768, 0.3392, 0.6313], ["N", 0.5431, 0.8122, 0.7327], ["O", 0.6401, 0.5519, 0.8004], ["Sc", 0.591, 0.9097, 0.6612], ["Sc", 0.3102, 0.3197, 0.9379], ["Nd", 0.7422, 0.1166, 0.8781], ["O", 0.1843, 0.1288, 0.9138], ["O", 0.9429, 0.1667, 0.9073], ["O", 0.1642, 0.8396, 0.6288], ["O", 0.2362, 0.179, 0.7783], ["O", 0.0692, 0.5137, 0.9042], ["N", 0.482, 0.9864, 0.8195], ["Sc", 0.8309, 0.8338, 0.653], ["Sc", 0.768, 0.9381, 0.729], ["O", 0.2893, 0.1101, 0.6868], ["O", 0.3668, 0.285, 0.8537], ["Sc", 0.8273, 0.6104, 0.7181], ["O", 0.6051, 0.4708, 0.7052], ["O", 0.1274, 0.8241, 0.9143], ["O", 0.4338, 0.5221, 0.7545], ["O", 0.8238, 0.6573, 0.9635], ["Sc", 0.12, 0.7194, 0.7637], ["Sc", 0.2825, 0.8939, 0.8855], ["O", 0.0061, 0.502, 0.9638], ["Sc", 0.8246, 0.4694, 0.8774], ["O", 0.3853, 0.5739, 0.8482], ["O", 0.9228, 0.7756, 0.6845], ["N", 0.1938, 0.8022, 0.6838], ["Sc", 0.1549, 0.6759, 0.9384], ["Sc", 0.561, 0.1919, 0.9289], ["Sc", 0.5018, 0.836, 0.9408], ["O", 0.0764, 0.0761, 0.725], ["O", 0.5383, 0.766, 0.7958], ["O", 0.4801, 0.0725, 0.8891], ["Sc", 0.018, 0.6759, 0.6562], ["Sc", 0.6608, 0.7034, 0.7742], ["O", 0.7012, 0.5527, 0.893], ["O", 0.3412, 0.1543, 0.6308], ["O", 0.779, 0.9486, 0.6833], ["O", 0.735, 0.0956, 0.7509], ["Sc", 0.5361, 0.0236, 0.7335], ["O", 0.1685, 0.8292, 0.9674], ["O", 0.837, 0.1678, 0.6324], ["O", 0.499, 0.2538, 0.8056], ["O", 0.881, 0.0874, 0.841], ["O", 0.33, 0.8589, 0.7482], ["O", 0.8429, 0.6761, 0.6303], ["O", 0.3264, 0.4548, 0.904], ["O", 0.5032, 0.0068, 0.9618], ["Sc", 0.3647, 0.0508, 0.7869], ["O", 0.161, 0.3296, 0.9633], ["O", 0.4555, 0.1475, 0.7476], ["O", 0.4567, 0.6995, 0.6798], ["O", 0.6767, 0.3329, 0.6329], ["Nd", 0.4998, 0.3361, 0.6629], ["O", 0.6658, 0.8286, 0.6296], ["Sc", 0.3781, 0.6866, 0.762], ["Sc", 0.3831, 0.7498, 0.8253], ["Nd", 0.0767, 0.1837, 0.6705], ["O", 0.2351, 0.7329, 0.8557], ["O", 0.4978, 0.4905, 0.963], ["Sc", 0.0493, 0.9787, 0.7681], ["Sc", 0.8368, 0.0109, 0.9394], ["O", 0.9946, 0.9991, 0.6321], ["O", 0.6643, 0.935, 0.9127], ["O", 0.9145, 0.5971, 0.8378], ["O", 0.6559, 0.3363, 0.9641], ["O", 0.1633, 0.9541, 0.8582], ["O", 0.3221, 0.3969, 0.687], ["Nd", 0.762, 0.4327, 0.8044], ["Sc", 0.1471, 0.9767, 0.9426], ["N", 0.7149, 0.3004, 0.8478], ["Sc", 0.8599, 0.341, 0.6558], ["Sc", 0.4833, 0.4514, 0.8815], ["N", 0.7652, 0.3098, 0.9109], ["O", 0.4935, 0.9855, 0.6897]]}, "definitions": "The barrier for holes is the channel's valence edge less the insulator's, and that for electrons is the insulator's conduction edge less the channel's. By our own rule, the glass's valence edge passes over one filled level for every 20 anions, which in oxides usually puts it 0.2 to 0.7 eV under the highest, and with nitrogen can put it further. Its conduction edge passes over up to as many empty levels that are spread over fewer than ten atoms.", "run_times": ["r²SCAN and HSE06 on the channel's crystal in our DFT code (8 atoms): 8 s on 16 vCPUs (Intel Xeon).", "melt, quench and vibrations of the glass with PET-MAD, 6 runs (107 atoms): 1,344 to 2,649 s each on 4 vCPUs (AMD EPYC, Intel Xeon).", "r²SCAN relaxation of the glass in our DFT code, 6 runs (107 atoms): 160 to 1,058 s each on 16 vCPUs (AMD EPYC, Intel Xeon).", "levels of the glass in our DFT code, once with HSE06 and twice with dielectric-dependent PBE0, 6 runs (107 atoms): 272 to 706 s each on 16 vCPUs (AMD EPYC, Intel Xeon).", "melt and quench of the insulator on the channel with PET-MAD, 10 runs (279 atoms): 768 to 2,705 s each on 16 vCPUs (AMD EPYC, Intel Xeon).", "r²SCAN relaxation of the stack in our DFT code, 10 runs (375 atoms): 224 to 622 s each on 16 vCPUs (AMD EPYC, Intel Xeon)."]}